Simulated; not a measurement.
{"subject": "Diffusion of one Ti adatom on Pt(111) under 3% of biaxial compression", "series": ["Adatoms on Pt(111) under 3% of biaxial compression, in which the adatom changes", "Ti adatoms on Pt(111), under strain, in which the biaxial strain changes"], "substrate": "The cell has Pt₆₄ and one adatom, in 10.77 × 10.77 Å at 60°, and is 22.3 Å high. It was cut from the fcc crystal (a = 3.926 Å in r²SCAN+rVV10), with close-packed rows along x, and its lowest 32 atoms are held. The clean slab was relaxed in each semilocal method, also from one random shake, which found nothing lower by over 0.02 eV. No other reconstruction was tried, whatever the real face does.", "method": {"r²SCAN+rVV10": "Plane-wave PAW in the DFT code, with a cutoff of 570 eV (the middle of a smooth one), 3 × 3 k-points centred on Γ, Gaussian smearing of 0.15 eV extrapolated to zero, and a dipole correction. Sites and saddles were run without spin, unless a test of each found a lower magnetic state. Each site and saddle is converged to 0.03 eV/Å on DFT's own forces, and each saddle's DFT curvature along its path is negative or nearly zero, unless a doubt says otherwise. Forces had an SCF tolerance of 1e-6 eV an atom, which is looser than the default. Each energy had the default, and the program's search for lower electronic states.", "PBEsol": "Converged in the same way at its own lattice constant (-0.2%), with a cutoff of 420 eV. Its points began at r²SCAN+rVV10's, and it had no search of its own for other sites or paths.", "RPBE": "Converged in the same way at its own lattice constant (+1.7%), with a cutoff of 420 eV. Its points began at r²SCAN+rVV10's, and it had no search of its own for other sites or paths.", "search": "The learned potential PET-MAD-S v1.6.0 and then PET-OMAD-S v1.0.0, corrected to this case's 15 r²SCAN+rVV10 points, proposed the structures. From 6 unlike places it found 2 sites and traced 1 path between sites, and 4 exchanges with one surface atom, of which DFT followed the lowest if it came within about 0.6 eV of the hops. Every energy here is DFT's, but which sites a saddle joins, and the stability of each point in other directions, rest on that corrected potential. An exchange that DFT didn't follow can still end far below the adatom's lowest site.", "left_out": "The energies have no zero-point or thermal part, and no spin–orbit coupling. The cell is neutral, and the surface has no defects but those named."}, "known_errors": ["No measurement on a strained, capped, alloyed or partly covered metal was compared. Against 87 measured barriers on flat faces, mostly of metals, r²SCAN+rVV10's median error is 26% (0.08 eV), more often too high than too low, which misses our mark of 20%. Between cases that share an adatom or a substrate and differ by over 0.1 eV, it has the right order in 169 of 186 pairs, with a mean error of 47% of the mean difference. The measurements have errors too, and those of different laboratories sometimes differ severalfold. On the 67 that all three have, the median errors are 25% in r²SCAN+rVV10, 26% in PBEsol and 19% in RPBE.", "Against 26 measured adsorption energies of metal atoms, nearly all on metals, r²SCAN+rVV10's median error is 26% (0.53 eV; always guessing the measured median gives 15%), and it binds too strongly in 21. That misses our mark of 10%.", "A harder search from other starts, begun on another potential, was made for 24 random cases of this sort. It changed none of 31 barriers by over 0.03 eV, and 2 more had a value in only one of the searches. Rearranged structures are only met by chance, and it met one over 0.1 eV below the usual search's lowest in 1 of those cases. In one its lowest site was 1.6 eV (20%) higher.", "In 15 random cases on flat metals, two more layers with a finer k-mesh and more vacuum changed barriers by a mean of 0.01 eV (2% of their mean size) and at most 0.03 eV, and adsorption energies by a mean of 0.04 eV (1% or less of their mean size) and at most 0.14 eV. In 1 case the larger cell gave no barrier. In one more the two cells' lowest sites were unlike structures, 2.8 eV apart.", "In 11 random cases on flat metals, a wider cell changed barriers by a mean of 0.01 eV (3% of their mean size) and at most 0.07 eV, and adsorption energies by a mean of 0.04 eV (1% of their mean size) and at most 0.11 eV. In one more the two cells' lowest sites were unlike structures, 1.1 eV apart."], "meanings": "An adsorption energy is from the clean slab and the free atom, and is negative where the atom binds. A barrier for hopping is the highest saddle on the lowest route that was found from the adatom's lowest site to a copy of it, less that site's energy. A structure counts as rearranged, and not as a site, if an atom of the slab has left its place, or if the adatom lies over 2 Å below where it would touch the slab from above (by covalent radii).", "doubts": ["Some of these results are doubtful; see the notes after them."], "energies_eV": {"barrier for hopping, in the easiest direction": {"r²SCAN+rVV10": 0.162, "PBEsol": 0.196, "RPBE": 0.166}, "adsorption energy": {"r²SCAN+rVV10": -6.485, "PBEsol": -7.201, "RPBE": -6.147}}, "agreement_between_methods": ["The barrier for hopping spans 0.034 eV among these 3 methods, or 19% of their mean size.", "The adsorption energy spans 1.054 eV among these 3 methods, or 16% of their mean size.", "They agree on the sign of each energy that more than one of them gives."], "rates_per_second": {"about": "At 25, 100, 250 and 400 °C, for crossing one copy of that saddle from the site that its barrier counts from, by transition-state theory with no tunnelling or recrossing. Every method takes r²SCAN+rVV10's prefactors, which treat the adatom alone, on a held slab, as a quantum harmonic oscillator. The prefactors haven't been checked against measurements, and an error of 0.1 eV in a barrier changes a rate 49-fold at 25 °C and 5.6-fold at 400 °C.", "hopping, in the easiest direction": {"prefactor": "4.3e12, 4.3e12, 4.2e12, 4.2e12 (from vibrations of 5.1, 5.1 and 10.3 THz at the site, and 6.2 and 10.2 THz across the saddle)", "note": "The barrier is under 3 kT from 400 °C in r²SCAN+rVV10 and RPBE. The motion is then no longer by separate hops, and the rate is only a scale.", "r²SCAN+rVV10": "7.8e9, 2.8e10, 1.2e11, 2.6e11", "PBEsol": "2.1e9, 9.6e9, 5.5e10, 1.4e11", "RPBE": "6.7e9, 2.4e10, 1.1e11, 2.4e11", "fastest_over_slowest": "3.8, 2.9, 2.1, 1.8"}}, "routes_in_r²SCAN+rVV10": {"barrier for hopping, in the easiest direction": "Routes of this height span the whole plane. On the corrected potential one of them has 2 moves, of 1.6 and 1.6 Å, and advances by (-1.4, -2.3) Å."}, "sites_and_saddles_in_r²SCAN+rVV10": {"lowest site": {"place": "an hcp hollow (above an atom of the second layer)", "nearest_neighbours_A": "3 Pt at 2.32", "height_over_the_clean_slab's_outermost_atom_A": 1.78, "most_displaced_atom_of_the_slab": "Pt, by 0.14 Å", "adatom's_Bader_charge_e": 1.46, "adatom's_Hirshfeld_moment_muB": 0.0, "change_in_the_work_function_eV": -1.45, "atoms_around_the_adatom_A": "Ti 0.00 0.00 0.00; Pt 0.00 -1.63 -1.66; Pt 1.41 0.82 -1.66; Pt -1.41 0.82 -1.66; Pt -2.71 -1.56 -1.75; Pt 2.71 -1.56 -1.75; Pt 0.00 3.13 -1.75; Pt 0.00 0.00 -4.10"}, "saddle of the hop": {"energy_over_the_lowest_site_eV": 0.162, "place": "a bridge", "nearest_neighbours_A": "2 Pt at 2.28, 1 Pt at 2.64", "height_over_the_clean_slab's_outermost_atom_A": 1.75, "most_displaced_atom_of_the_slab": "Pt, by 0.33 Å", "adatom's_Bader_charge_e": 1.47, "adatom's_Hirshfeld_moment_muB": 0.0, "change_in_the_work_function_eV": -1.34, "adatom's_rough_share_of_the_motion_along_the_path": 0.9, "atoms_around_the_adatom_A": "Ti 0.00 0.00 0.00; Pt 0.67 1.30 -1.75; Pt -0.79 -1.23 -1.75; Pt 1.92 -1.11 -1.42; Pt -2.04 1.18 -1.46; Pt 0.62 -3.49 -1.74; Pt 3.34 1.21 -1.74; Pt -3.45 -1.14 -1.75; Pt -0.74 3.56 -1.75; Pt -0.76 0.44 -4.08"}, "other site 1": {"energy_over_the_lowest_site_eV": 0.01, "place": "an fcc hollow (above no atom of the second layer)", "nearest_neighbours_A": "3 Pt at 2.32", "height_over_the_clean_slab's_outermost_atom_A": 1.84, "most_displaced_atom_of_the_slab": "Pt, by 0.19 Å", "adatom's_Bader_charge_e": 1.45, "adatom's_Hirshfeld_moment_muB": 0.0, "change_in_the_work_function_eV": -1.47, "atoms_around_the_adatom_A": "Ti 0.00 0.00 0.00; Pt 0.00 1.63 -1.66; Pt 1.41 -0.81 -1.66; Pt -1.41 -0.81 -1.66; Pt 2.70 1.56 -1.82; Pt -2.71 1.56 -1.82; Pt 0.00 -3.12 -1.82"}}, "clean_surface": {"work_function_eV": {"r²SCAN+rVV10": 5.86, "PBEsol": 5.83, "RPBE": 5.59}, "top_layer's_d_band_centre_from_the_Fermi_level_eV": {"r²SCAN+rVV10": {"Pt": -2.46}}}, "free_atom": {"moment_muB": {"r²SCAN+rVV10": 4.0, "PBEsol": 4.0, "RPBE": 3.7}, "note": "Each is that method's lowest state, while the real atom has 2 unpaired electrons (by ASE's table)."}, "notes_on_the_results": {"doubts": ["For the lowest site, saddle of the hop, other site 1 and clean slab, the program warned in r²SCAN+rVV10 that it couldn't rule out a lower magnetic state."]}, "run_times": ["r²SCAN+rVV10 relaxation of a bulk metal in the DFT code (1 atoms): 10 s on 8 vCPUs (AMD EPYC).", "r²SCAN+rVV10 relaxation of a clean slab (64 atoms): 1,157 s on 16 vCPUs (AMD EPYC).", "search for sites and paths on the learned potential PET-MAD-S v1.6.0 (65 atoms): 1,306 s on 8 vCPUs (AMD EPYC).", "r²SCAN+rVV10 single points that steer the search in the DFT code, 5 runs (65 atoms): 11 to 21 s each on one H100.", "search for sites and paths on the learned potential PET-OMAD-S v1.0.0, corrected to the DFT points so far, 3 runs (65 atoms): 55 to 227 s each on 8 vCPUs (AMD EPYC, Intel Xeon).", "r²SCAN+rVV10 points that settle a minimum, and its search for lower states, in the DFT code, 2 runs (65 atoms): 84 to 92 s each on one H100.", "r²SCAN+rVV10 points that settle a saddle, and its search for lower states, in the DFT code (65 atoms): 84 s on one H100.", "r²SCAN+rVV10 single point of a clean slab, with the search for lower states, in the DFT code (64 atoms): 2,560 s on 16 vCPUs (Intel Xeon).", "r²SCAN+rVV10 states of a free atom in the DFT code (1 atoms): 54 s on 8 vCPUs (AMD EPYC).", "r²SCAN+rVV10 single points for the adatom's vibrations in the DFT code, 2 runs (65 atoms): 25 to 30 s each on one H100.", "PBEsol relaxation of a bulk metal in the DFT code (1 atoms): 7 s on 8 vCPUs (AMD EPYC).", "PBEsol relaxation of a clean slab, 2 runs (64 atoms): 22 to 291 s each on 16 vCPUs (AMD EPYC, Intel Xeon 6975P-C).", "PBEsol single point of a clean slab, with the search for lower states, in the DFT code (64 atoms): 291 s on 16 vCPUs (AMD EPYC 9755).", "PBEsol states of a free atom in the DFT code (1 atoms): 24 s on 8 vCPUs (AMD EPYC).", "PBEsol points that settle a minimum, and its search for lower states, in the DFT code, 2 runs (65 atoms): 25 to 43 s each on one H100.", "PBEsol points that settle a saddle, and its search for lower states, in the DFT code (65 atoms): 27 s on one H100.", "RPBE relaxation of a bulk metal in the DFT code (1 atoms): 8 s on 8 vCPUs (AMD EPYC).", "RPBE relaxation of a clean slab, 2 runs (64 atoms): 16 to 419 s each on 16 vCPUs (AMD EPYC, Intel Xeon 6975P-C).", "RPBE single point of a clean slab, with the search for lower states, in the DFT code (64 atoms): 223 s on 16 vCPUs (AMD EPYC).", "RPBE states of a free atom in the DFT code (1 atoms): 65 s on 8 vCPUs (AMD EPYC).", "RPBE points that settle a minimum, and its search for lower states, in the DFT code, 2 runs (65 atoms): 24 to 25 s each on one H100.", "RPBE points that settle a saddle, and its search for lower states, in the DFT code (65 atoms): 29 s on one H100."]}